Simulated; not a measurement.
{"formula": "Sc4ZrIn3", "space_group": "I4/mmm", "property": "magnetic ground state among collinear orders", "method": {"name": "r²SCAN", "program": "dft", "known_error": "On metals with no moment on V to Ni or in an f shell in our tests, it told rightly whether a magnet has a net moment or is an antiferromagnet in 4 of 7, gave moments to 7 of 18 that have no magnetic order, and made weak magnets' moments several times too large. Its competing phases and elements may have used any of our builds. Put on one zero, their energies agreed within 0.13 meV per atom in nine of ten, but about one magnetic run in fifty ended in another state."}, "values": {"magnetic_order": "none", "kind_of_order_is_decided_in_this_method": true, "net_moment_μB_per_formula_unit": 0.0}, "structure": {"cell": {"a": 4.572, "c": 17.235}, "sites": [["Sc", "8g", 0, 0.5, 0.1273], ["Zr", "2a", 0, 0, 0], ["In", "2b", 0, 0, 0.5], ["In", "4e", 0, 0, 0.2502]], "relaxed_in": "r²SCAN", "starting_structure": "a calculated one from the Alexandria database"}, "ground_state": {"method": "r²SCAN", "program": "dft", "energy_above_hull_meV_per_atom": 62}, "notes_on_the_results": {"notes": ["No lower state came from starting with parallel or opposed spins. The first, coarse run had moments, which died in the relaxation."]}}